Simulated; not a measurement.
{"formula": "CoAl2", "space_group": "P-62m", "property": "orbital make-up of the electronic states", "method": {"name": "r²SCAN, with Löwdin's projections of the states", "program": "our DFT code", "known_error": "In our tests on 61 crystals, our DFT code and VASP agreed within 0.05 eV on a centre and 1 point on a share nine times in ten, but another choice of orbitals often changes a share by 10 to 60% of itself, and typically moves a centre by 0.1 eV, or by 0.3 for an early metal's d and 0.7 for a metal's p."}, "notes": ["Our DFT code projects the states on free atoms' orbitals, made orthogonal by Löwdin's method, and our own script averages over energy, so counts and shares are approximate.", "A shell's centre is the mean energy of the middle 80% of its filled states, over all its element's atoms, and its marks are the means around their 10% and 90% points. Its count includes its share of the bonds, so a formally empty shell has one too.", "Energies are from the Fermi level, and states are counted down to −12 eV, or −17 for Al 3p. A shell may have gaps between its marks, so its centre is a mean and needn't be a level. Weight in a distant band can pull a mark far out, and the centre too.", "Densities of states are of both spins, and are converged to about 5%, except beside narrow peaks and in dips. Those at the Fermi level are averaged over about 0.1 eV, so beside a steep edge they take in its tail.", "The rest of the states lies in shells that aren't named, such as most elements' outer s, or in no orbital, as between the atoms. Most metals' empty p shells aren't projected on, so their neighbours' counts and shares take in part of that weight.", "The remaining notes are on the crystal's structure and ground state.", "r²SCAN puts the magnetic metals Cr, Fe and Co too low in energy beside many of their compounds, so one that has been made can seem unstable, most of all where that element is among its competing phases."], "caution": "The crystal's structure or ground state is in some doubt; see the notes after the results.", "structure": {"cell": {"a": 6.863, "c": 2.813}, "sites": [["Co", "1a", 0, 0, 0], ["Co", "2d", "1/3", "2/3", 0.5], ["Al", "3f", 0.3782, 0, 0], ["Al", "3g", 0.7196, 0, 0.5]], "relaxed_in": "r²SCAN", "starting_structure": "a calculated one from the Alexandria database"}, "values": {"filled_shells": {"Co 3d": {"electrons_per_atom": 8.1, "centre_eV": -1.69, "lower_mark_eV": -3.4, "upper_mark_eV": -0.7}, "Al 3p": {"electrons_per_atom": 2.2, "centre_eV": -4.3, "lower_mark_eV": -8.6, "upper_mark_eV": -0.9}}, "states_at_the_fermi_level_per_eV_per_atom": 0.31, "mean_states_per_eV_per_atom_in_ranges_from_the_fermi_level": {"−1.5 to 0 eV": 1.01, "−0.3 to 0 eV": 0.39, "0 to 0.3 eV": 0.29, "0 to 1.5 eV": 0.32}, "shares_at_the_fermi_level_percent": {"Co 3d": 50, "Al 3p": 41, "the rest": 10}, "states_at_the_fermi_level_per_eV_per_atom_of_its_element": {"Co 3d": 0.46, "Al 3p": 0.19}}, "ground_state": {"method": "r²SCAN", "program": "our DFT code", "energy_above_hull_meV_per_atom": 106, "magnetic_order": "none"}, "notes_on_the_results": {"notes": ["Within 1.5 eV of the Fermi level the density of states, per eV and atom and averaged over about 0.1 eV, is highest (2.93) at the lower end of that range. Within 1.5 eV of the Fermi level it is lowest (0.22) at +1.40 eV.", "The remaining notes are on the crystal's structure and ground state.", "Another structure of this formula, one from Alexandria in space group Fd-3m, lies 60 meV per atom below the crystal."]}, "run_times": {"this_property": ["Our DFT code, r²SCAN single point with density of states (9 atoms, 468 k-points, 2,783-point k-mesh for the density of states): 62 s on 4 vCPUs (Intel Xeon)."]}}